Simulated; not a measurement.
{"formula": "Rb2ZnBiH", "space_group": "P2_1/m", "property": "band gap", "method": {"name": "HSE06, without phonons or spin–orbit coupling, but for the values that name the coupling", "program": "dft", "known_error": "In our tests on 56 compounds of Tl, Pb or Bi, HSE06 without spin–orbit coupling missed the measured gap by 0.5 eV on average, and was usually too wide."}, "notes": ["The change that spin–orbit coupling makes to the gap is from HSE06 made self-consistent with it.", "In our tests on 16 gaps under 4 eV, HSE06 with the coupling was 0.2 eV narrower than measured on average, and it can be 1 eV narrower in an ionic crystal.", "Coordinates of k are in the reciprocal axes of the conventional cell."], "structure": {"cell": {"a": 7.374, "b": 4.573, "c": 10.222, "beta": 108.92}, "sites": [["Rb", "2e", 0.2013, 0.25, 0.4014], ["Rb", "2e", 0.2149, 0.25, 0.9614], ["Zn", "2e", 0.5502, 0.25, 0.7646], ["Bi", "2e", 0.6528, 0.25, 0.2861], ["H", "2e", 0.7904, 0.25, 0.8287]], "relaxed_in": "r²SCAN+rVV10", "starting_structure": "a calculated one from the Alexandria database"}, "values": {"band_gap_eV": 1.69, "gap_type": "indirect", "valence_top_at": "Γ", "conduction_bottom_at": "zone-boundary point k = (0.5, 0, 0)", "least_direct_gap_eV": 1.72, "least_direct_gap_at": "zone-boundary point k = (0.5, 0, 0)", "band_gap_with_spin_orbit_eV": 1.44, "gap_type_with_spin_orbit": "direct, or nearly so", "least_direct_gap_with_spin_orbit_eV": 1.44}, "ground_state": {"method": "r²SCAN+rVV10", "program": "dft", "energy_above_hull_meV_per_atom": 27, "band_gap_eV": 1.38, "band_gap_with_spin_orbit_eV": 1.18, "magnetic_order": "none"}, "run_times": {"this_property": ["HSE06 single point with band energies, 2 runs (10 atoms): 7 s (12 k-points, bands at 1 k-point) and 16 s (50 k-points, bands at 9 k-points) on 16 vCPUs.", "HSE06+SOC single point with band energies (10 atoms, 12 k-points, bands at 1 k-point): 22 s on 16 vCPUs (AMD EPYC).", "Together these used 12 vCPU-minutes."]}}